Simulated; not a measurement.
{"formula": "C2H8Cl3MnN", "space_group": "P2_1/c", "property": "effective masses", "method": {"name": "r²SCAN+rVV10 without spin–orbit coupling or phonons, as the bare bands' conductivity masses, averaged over each edge's carriers at 300 K", "program": "The DFT code and BoltzTraP2 26.3.1", "known_error": "We have no test on magnets or on bands as narrow as its electrons' and holes', whose masses depend strongly on the functional, and whose real carriers often hop as small polarons."}, "notes": ["A carrier's mass is the harmonic mean over directions.", "The distance to the next band is the least at one k-point, among the states within 0.1 eV of the edge.", "The moments are held in their order, which a real crystal may have lost at 300 K. Another order, even of nearly the same energy, can halve or double a heavy mass.", "Values are capped at 50 mₑ. A heavier mass is only rough, and the interpolation's noise can make it far too light.", "Coordinates of k are in the reciprocal axes of the conventional cell.", "The remaining notes are on the crystal's structure and ground state.", "Without a U, the gap in r²SCAN+rVV10 of a compound with moments on an open d shell can be several times too narrow.", "r²SCAN+rVV10 can choose the wrong magnetic order, or give one to a crystal that really has none."], "caution": "Some of these results are doubtful; see the notes after them.", "values": {"electron_mass_mₑ": 46, "electron_masses_by_direction_mₑ": {"at 2° from c": 17, "at 2° from the normal to the bc plane": "over 50", "along b": "over 50"}, "electron_density_of_states_mass_mₑ": 19, "effective_density_of_conduction_states_at_300_K_per_cm3": 2.1e+21, "conduction_bottom_at": "zone-boundary point k = (0, 0, 0.5)", "distance_to_the_next_conduction_band_of_its_spin_eV": 0.0, "hole_mass_mₑ": 23, "hole_masses_by_direction_mₑ": {"along b": 11, "along c": 29, "normal to the bc plane": "over 50"}, "hole_density_of_states_mass_mₑ": 13, "effective_density_of_valence_states_at_300_K_per_cm3": 1.2e+21, "valence_top_at": "Γ", "distance_to_the_next_valence_band_of_its_spin_eV": 0.0}, "structure": {"cell": {"a": 8.592, "b": 13.032, "c": 6.342, "beta": 99.45}, "sites": [["N", "4e", 0.2304, 0.0552, 0.179], ["H", "4e", 0.1172, 0.0409, 0.4466], ["H", "4e", 0.1286, 0.0733, 0.0764], ["H", "4e", 0.191, 0.1656, 0.4051], ["H", "4e", 0.2454, 0.523, 0.6721], ["H", "4e", 0.3244, 0.0646, 0.5048], ["H", "4e", 0.3499, 0.1894, 0.1142], ["H", "4e", 0.3669, 0.0843, 0.9387], ["H", "4e", 0.4737, 0.0839, 0.2057], ["Mn", "4e", 0.1968, 0.745, 0.0215], ["C", "4e", 0.2146, 0.0837, 0.4009], ["C", "4e", 0.365, 0.1068, 0.1033], ["Cl", "4e", -0.0052, 0.6684, 0.7193], ["Cl", "4e", 0.1919, 0.6025, 0.2802], ["Cl", "4e", 0.3939, 0.6669, 0.8144]], "relaxed_in": "r²SCAN+rVV10", "starting_structure": "a calculated one from the Materials Project"}, "ground_state": {"method": "r²SCAN+rVV10", "program": "dft", "energy_above_hull_meV_per_atom": 57, "magnetic_order": "antiferromagnetic"}, "notes_on_the_results": {"notes": ["Electrons, whose edge lies at the zone-boundary point k = (0, 0, 0.5): 17.4 mₑ at 2° from c, 260 at 2° from the normal to the bc plane and 290 along b, with a harmonic mean of 46.3. Their density-of-states mass, with all bands and valleys, is 19.2 mₑ. Two bands of one spin meet at the edge.", "Holes, whose edge lies at Γ: 11.1 mₑ along b, 29.0 along c and 330 normal to the bc plane, with a harmonic mean of 23.5. Their density-of-states mass, with all bands and valleys, is 13.3 mₑ. At the edge's own wavevector, the next band of its spin lies 0.07 eV lower. Among the states within 0.1 eV of the edge, that vertical distance falls to zero.", "A check of the slopes at some points suggests that the interpolation makes the holes about 13% too heavy."]}, "run_times": {"this_property": ["r²SCAN+rVV10 single point with band energies, 4 runs (60 atoms, 60 k-points, spin-polarised): from 2.1 min (bands at 32 k-points) to 7.0 min (bands at 320 k-points) on 16 vCPUs (AMD EPYC), summing to 18 min.", "BoltzTraP2, band interpolation and Boltzmann transport (60 atoms, 20 bands, 118 irreducible k-points): 6 s on 4 vCPUs (AMD EPYC).", "Together these used 4.8 vCPU-hours."]}}